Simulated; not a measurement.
{"material": "amorphous Sn₅₅Si₂₈In₁₇ oxide", "family": "amorphous oxide semiconductors", "design": {"base": "Sn", "second": "In", "second_percent": 17, "third": "Si", "third_percent": 28, "fourth": null, "fourth_percent": 0}, "nominal_atomic_percent": {"In": 5.83, "O": 65.69, "Si": 9.61, "Sn": 18.87}, "method": "One cell of this glass, which learned potentials quenched from the melt and DFT then relaxed. One cell's values scatter about the glass's. Springs kept the hot anions from pairing. So fast a quench leaves more disorder than a real glass has, and the composition may really crystallise or unmix. VASP then calculated the cells in r²SCAN+rVV10 at one k-point, without spin. A cell counts as relaxed if no force is over 0.15 eV/Å. A learned potential proposes how the ions follow a strain or a field, and directions in which it slides are pinned. That can leave one cell's modulus a fifth too high. The moduli are Voigt's averages, an upper bound. Neighbours are counted within 1.32 times the cation's usual distance to its three nearest anions, and their means are over the cations. The mean bond length averages each kind of bond's median. The formation energy is from the elements' crystals and molecules, whose runs had their own cutoff and k-meshes, with no correction. The electrons' responses are plain r²SCAN's. ε∞ is from our DFT code, by perturbation theory on a 3×3×3 mesh, with the cells as VASP had relaxed them. The ions' part of κ is VASP's, with Born charges from a finite field at one k-point. The spectrum is VASP's, of independent electrons on a 3×3×3 mesh, with the empty bands raised by HSE06's shift. Tauc's line is fitted where α is 30,000 to 200,000 per cm, and no gap is given where it ends well below the cells' lowest transitions. The index is at 633 nm, from our DFT code's ε∞, with that spectrum's dispersion.", "check_against_measurements": {"summary": "Against measurements on dense films and bulk glasses of oxides and oxynitrides, this method's mean error, and its root-mean-square error in a change, were: density 1% low and 5% (45 cases); Young's modulus 18% low and 21% (29 cases); index 1% high and 3% (34 cases); dielectric constant κ 3% low and 37% (76 cases); Tauc gap 13% low and 23% (31 cases, and 1 with no value). Over amorphous materials of all sorts, they were 1% high and 2% for 50 bond lengths, and 1% high and 13% for 53 coordination numbers. No formation energy or thermal conductivity was compared. Those cases had ε∞ from VASP's finite field at one k-point, so the index and κ with our DFT code's ε∞ haven't been compared with measurements.", "properties": {"density": {"bar": "met", "least_change_taken_as_resolved": "12%"}, "Young's modulus": {"bar": "missed, with an error in a change of 21% (23% among films), against a bar of 11% and 64% for predicting no change", "least_change_taken_as_resolved": "26%"}, "refractive index": {"bar": "missed, with an error in a change of 4.1% among films, against a bar of 3.5% and 19% for predicting no change", "least_change_taken_as_resolved": "7%"}, "dielectric constant κ": {"bar": "missed, with an error in a change of 37% (45% among films), against a bar of 15% and 90% for predicting no change", "least_change_taken_as_resolved": "57%"}, "mean bond length": {"bar": "missed, with an error in a change of 2.7% among films, against a bar of 2% and 22% for predicting no change", "least_change_taken_as_resolved": "4%"}, "mean coordination number": {"bar": "missed, with an error in a change of 13% (15% among films), against a bar of 10% and 69% for predicting no change", "least_change_taken_as_resolved": "17%"}}}, "atoms_in_the_cell": {"In": 6, "O": 67, "Si": 10, "Sn": 19}, "density_g_per_cm3": 5.197, "mean_coordination": 5.114, "mean_bond_length_angstrom": 1.969, "formation_energy_ev_per_atom": -2.056, "static_dielectric_constant": 11.499, "refractive_index": 1.907, "tauc_gap_ev": 2.936, "electronic_dielectric_constant": 3.508, "hse06_gap_between_levels_at_gamma_ev": 2.768, "failures": ["It gave no elastic constants. They came out unstable, which this method's noise can cause."], "structure_from_the_learned_potential": {"cubic_cell_side_angstrom": 11.134, "positions_angstrom": {"In": [[5.08, 3.925, 1.22], [2.715, 0.362, 10.978], [3.22, 1.302, 3.487], [5.79, 7.255, 10.954], [0.924, 10.395, 2.827], [8.2, 2.487, 10.763]], "O": [[8.117, 9.158, 2.519], [8.331, 6.499, 2.538], [4.7, 2.139, 2.379], [2.336, 8.901, 3.37], [1.522, 3.546, 6.263], [10.727, 9.672, 1.424], [0.577, 0.803, 9.428], [6.678, 2.44, 1.028], [4.476, 4.633, 5.435], [2.573, 8.397, 8.134], [10.435, 2.231, 3.558], [4.805, 7.125, 7.239], [9.675, 4.458, 5.246], [1.584, 3.539, 9.642], [5.673, 9.785, 8.24], [7.558, 2.842, 8.766], [7.002, 8.98, 10.673], [4.062, 0.237, 9.395], [9.634, 1.255, 0.367], [7.235, 6.814, 9.214], [4.159, 6.729, 9.745], [5.71, 1.451, 7.479], [10.676, 1.43, 6.514], [0.997, 3.883, 1.035], [2.424, 5.934, 3.275], [3.229, 2.301, 0.193], [7.776, 4.844, 6.824], [2.158, 3.107, 3.751], [3.22, 4.79, 0.426], [8.28, 8.784, 7.579], [9.174, 3.704, 1.387], [2.45, 0.574, 7.011], [1.447, 0.533, 4.335], [0.158, 6.791, 2.262], [9.218, 10.883, 5.176], [2.606, 7.251, 5.664], [2.688, 7.645, 0.999], [0.86, 0.897, 1.188], [4.228, 9.329, 6.227], [6.544, 10.571, 5.758], [0.075, 9.521, 6.835], [10.763, 5.228, 7.621], [6.622, 0.693, 3.298], [8.377, 0.664, 7.55], [4.285, 9.108, 10.966], [6.479, 5.285, 0.313], [7.695, 8.305, 5.15], [8.774, 4.545, 10.13], [9.24, 7.259, 0.128], [5.418, 4.743, 8.579], [9.875, 7.066, 6.05], [1.57, 9.791, 10.569], [5.592, 11.125, 0.969], [9.917, 9.694, 9.601], [5.825, 6.73, 4.578], [4.483, 0.596, 4.962], [3.045, 10.843, 1.913], [6.991, 4.287, 4.448], [8.286, 2.342, 5.622], [7.096, 0.674, 9.765], [2.947, 5.445, 7.766], [5.415, 7.665, 1.834], [4.976, 4.966, 2.886], [1.3, 6.455, 10.235], [10.752, 8.705, 4.009], [5.349, 9.54, 3.578], [0.698, 5.728, 5.116]], "Si": [[10.482, 5.623, 6.049], [3.421, 8.036, 6.796], [2.253, 3.518, 11.1], [5.795, 10.925, 4.393], [8.139, 3.959, 5.53], [9.065, 1.018, 6.128], [7.091, 1.353, 8.27], [5.587, 5.144, 4.333], [5.977, 1.235, 1.903], [4.391, 5.921, 8.33]], "Sn": [[1.237, 5.167, 8.663], [3.939, 9.022, 2.049], [9.686, 8.077, 2.069], [2.611, 8.128, 10.135], [7.39, 4.874, 8.706], [10.85, 10.819, 10.891], [6.813, 7.912, 3.321], [8.534, 8.343, 9.559], [0.663, 2.285, 4.978], [9.549, 8.997, 5.819], [10.718, 2.462, 1.654], [1.242, 7.423, 4.118], [1.744, 5.94, 1.347], [6.443, 8.775, 6.676], [8.459, 5.463, 0.801], [0.692, 0.027, 7.635], [5.69, 10.447, 10.209], [4.331, 0.043, 7.258], [2.576, 4.713, 4.967]]}}, "structure_relaxed_by_dft": {"cubic_cell_side_angstrom": 11.114, "positions_angstrom": {"In": [[5.052, 3.898, 1.19], [2.739, 0.368, 10.972], [3.227, 1.297, 3.49], [5.785, 7.236, 10.927], [0.92, 10.376, 2.841], [8.205, 2.474, 10.737]], "O": [[8.098, 9.143, 2.506], [8.304, 6.481, 2.539], [4.7, 2.132, 2.373], [2.33, 8.868, 3.357], [1.536, 3.523, 6.272], [10.712, 9.653, 1.429], [0.564, 0.815, 9.417], [6.682, 2.432, 1.016], [4.463, 4.612, 5.423], [2.572, 8.427, 8.13], [10.418, 2.212, 3.57], [4.794, 7.131, 7.219], [9.651, 4.451, 5.212], [1.576, 3.528, 9.615], [5.668, 9.766, 8.232], [7.556, 2.838, 8.742], [7.002, 8.964, 10.652], [4.061, 0.249, 9.374], [9.621, 1.238, 0.381], [7.223, 6.806, 9.172], [4.148, 6.726, 9.72], [5.703, 1.46, 7.458], [10.652, 1.422, 6.512], [0.989, 3.874, 1.035], [2.424, 5.923, 3.272], [3.248, 2.319, 0.186], [7.768, 4.859, 6.803], [2.152, 3.097, 3.739], [3.2, 4.799, 0.417], [8.267, 8.781, 7.57], [9.178, 3.7, 1.392], [2.432, 0.579, 7.001], [1.459, 0.519, 4.351], [0.148, 6.768, 2.254], [9.204, 10.862, 5.151], [2.578, 7.262, 5.668], [2.69, 7.63, 0.993], [0.88, 0.91, 1.199], [4.213, 9.341, 6.218], [6.554, 10.538, 5.75], [0.073, 9.494, 6.816], [10.718, 5.191, 7.612], [6.624, 0.692, 3.299], [8.368, 0.651, 7.537], [4.274, 9.104, 10.947], [6.467, 5.266, 0.306], [7.675, 8.264, 5.145], [8.769, 4.547, 10.112], [9.225, 7.239, 0.128], [5.41, 4.738, 8.562], [9.878, 7.061, 6.049], [1.566, 9.783, 10.558], [5.587, 11.099, 0.971], [9.902, 9.682, 9.594], [5.776, 6.722, 4.559], [4.49, 0.608, 4.97], [3.045, 10.826, 1.918], [6.967, 4.282, 4.428], [8.262, 2.34, 5.618], [7.084, 0.68, 9.753], [2.934, 5.452, 7.737], [5.411, 7.652, 1.823], [4.956, 4.943, 2.856], [1.277, 6.455, 10.197], [10.727, 8.68, 4.003], [5.336, 9.526, 3.574], [0.698, 5.7, 5.11]], "Si": [[10.455, 5.603, 6.039], [3.404, 8.052, 6.785], [2.244, 3.52, 11.076], [5.795, 10.907, 4.392], [8.115, 3.958, 5.509], [9.046, 1.015, 6.111], [7.084, 1.349, 8.251], [5.56, 5.131, 4.309], [5.983, 1.231, 1.901], [4.383, 5.917, 8.304]], "Sn": [[1.227, 5.156, 8.636], [3.932, 9.006, 2.044], [9.67, 8.061, 2.07], [2.594, 8.119, 10.117], [7.382, 4.861, 8.688], [10.845, 10.801, 10.883], [6.797, 7.893, 3.317], [8.53, 8.324, 9.54], [0.67, 2.269, 4.987], [9.519, 8.984, 5.804], [10.705, 2.449, 1.669], [1.235, 7.403, 4.125], [1.742, 5.934, 1.355], [6.424, 8.75, 6.674], [8.439, 5.444, 0.808], [0.683, 0.013, 7.637], [5.685, 10.426, 10.19], [4.316, 0.066, 7.243], [2.568, 4.691, 4.96]]}}, "run_times": ["r²SCAN response to a field in our DFT code, 4 runs (99 to 102 atoms): 26 to 32 s each on one H100."]}